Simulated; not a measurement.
{"title": "The residual resistivity of NiAl (CsCl type) with H between the sites, 2.8 for each 100 of all its sites", "composition, at.%": {"Ni": 48.6, "Al": 48.6, "H": 2.8}, "the perfect crystal": "NiAl (CsCl type), Pm-3m (221)", "series": ["The residual resistivity of NiAl (CsCl type) with H between the sites", "The residual resistivity of NiAl (CsCl type) with defects, about 3 for each 100 of all the crystal's sites", "The residual resistivity of conductors with H between the sites, about 3 for each 100 of all the crystal's sites"], "method": "The Kubo–Greenwood formula, summed by our own script on the levels and velocities of plane-wave PAW DFT in VASP 6.6.1, in r²SCAN, PBEsol and LDA, all on structures that PBEsol relaxed at 400 eV on 2×2×2 k-points. Each method has one self-consistent run on each cell, on 8 other inequivalent k-points, at 400 eV, with a Gaussian smearing of 0.1 eV and the PBE PAW datasets H, Al and Ni. These cells have no spin, since PBEsol, begun with parallel moments, had kept none over 0.15 μB by the end of its relaxation, though its iterations can lose weak ones. A periodic cell conducts perfectly by itself, so each one's conductivity, as a mean over directions, was summed with an added scattering rate η of 0.1 to 0.5 eV (a Lorentzian's half width), and fitted to 1/(ρ + aη) + cη. The result is the cells' mean ρ, and the extrapolation is our own. The atoms are at rest, so it leaves out phonons, as well as grain boundaries, surfaces, spin–orbit coupling and localisation beyond the cell.", "structures found by": "Three supercells of different shapes each had 106 Ni and 106 Al sites. In each, 6 H atoms were put at random, but at least 2.1 Å apart, on images of one place. That place is the lowest that the learned potential PET-MAD found for a lone one, by relaxing it from 4 holes and points between neighbours. Each cell was shaken and relaxed on PET-MAD, and PBEsol then relaxed its atoms and its cell. The disorder is frozen in, and wasn't annealed. We didn't calculate whether the crystal would hold so much, or would hold it in this form, so a real film may instead have other defects, clusters or a second phase.", "our tests": "We compared about 680 of our results with about 3 defects for each 100 sites, in PBEsol, with the dilute limit by another method and program, which they needn't match exactly. In hosts with ample carriers, about 530 defects with no spin gave a median of 0.99 times that limit, with four fifths between 0.78 and 1.22 times, and all between 0.3 and 2.5. Another 70 weak scatterers, whose limit is under 5 µΩ·cm, gave 0.8 to 2.3 times, and 34 that were run with spin 0.2 to 1.9. In semimetals and other hosts with few carriers, 46 gave 0.1 to 3.3 times. That leaves out the cases that we call unresolved and ten whose guests lay in another place, and no larger amount was compared. The functionals share these errors, so their spread is no bound on them.", "lab check": "This method narrowly passed its lab check on crystals. r²SCAN (or PBEsol, for three with moments) was off by a factor of 1.32 on average, where our limit for passing is 1.35, against the measured residual resistivities of 21 crystals with 2 to 26% of vacancies or solutes. It gave 0.6 to 1.3 times the measured value, but 3.5 times for one nitride whose perfect crystal is unstable. It put in the right order all ten pairs that differ only in amount, and whose measured values differ by over 20%. None had interstitials or exchanged atoms, and none was of NiAl, TiN, Ru, Mo, Rh or Ir.", "results": {"r²SCAN": {"the residual resistivity, in µΩ·cm": 4.4, "the same from each cell alone, µΩ·cm": [5.3, 4.0, 3.9], "the same from η of 0.2 to 0.6 eV, µΩ·cm": 5.0, "the same for the perfect crystal, which should give zero, µΩ·cm": 0.3, "states at the Fermi level, per eV and atom": 0.35, "the perfect crystal's states there": 0.38}, "PBEsol": {"the residual resistivity, in µΩ·cm": 4.3, "the same from each cell alone, µΩ·cm": [5.0, 4.0, 4.0], "the same from η of 0.2 to 0.6 eV, µΩ·cm": 4.9, "the same for the perfect crystal, which should give zero, µΩ·cm": 0.3, "states at the Fermi level, per eV and atom": 0.36, "the perfect crystal's states there": 0.39}, "LDA": {"the residual resistivity, in µΩ·cm": 4.3, "the same from each cell alone, µΩ·cm": [4.8, 4.0, 4.1], "the same from η of 0.2 to 0.6 eV, µΩ·cm": 4.8, "the same for the perfect crystal, which should give zero, µΩ·cm": 0.3, "states at the Fermi level, per eV and atom": 0.35, "the perfect crystal's states there": 0.39}}, "the methods' range, as % of their mean": 2, "the resistivity over the number of defects for each 100 of all the sites, µΩ·cm": {"r²SCAN": 1.6, "PBEsol": 1.5, "LDA": 1.5}, "each element's rough share of the states at the Fermi level within the atoms' spheres, in r²SCAN, %": {"Ni": 91, "Al": 9, "H": 0}, "the relaxed cells, in PBEsol": {"density, g/cm³": 6.03, "the perfect crystal's density, g/cm³": 6.1, "swelling over the perfect crystal with as many sites, % by volume (unsure by 0.5 points or more)": 1.2, "a guest's mean number of host atoms within 1.25 times its distance from the second nearest": {"Ni": 2.0}, "the largest principal strain of any cell against the perfect crystal, at equal volumes, % (unsure by up to 2 points)": 0.3, "rms move of the atoms from their sites, Å": 0.04, "shortest and typical distance from an atom of the first element to the nearest of the second, Å": {"H–H": [3.55, 4.72], "H–Al": [2.04, 2.05], "H–Ni": [1.57, 1.58], "Al–Al": [2.8, 2.84], "Al–Ni": [2.41, 2.46], "Ni–Ni": [2.59, 2.85]}}, "the first cell": {"vectors, Å": [[0.003, -11.492, 5.736], [2.858, -5.734, -11.445], [14.35, 2.872, 2.874]], "atoms, Å": [["H", 14.32, -0.03, 4.31], ["H", 5.74, -8.62, -1.42], ["H", 8.61, -4.29, -8.59], ["H", 4.31, -5.75, -8.58], ["H", 14.33, 0.0, -1.42], ["H", 2.84, -14.35, -1.41], ["Al", 4.31, -10.06, -7.13], ["Al", 4.32, -15.77, -4.33], ["Al", 4.32, -12.9, -4.29], ["Al", 4.33, -12.89, -1.42], ["Al", 4.28, -10.07, -4.3], ["Al", 4.28, -10.07, -1.42], ["Al", 4.29, -10.06, 1.46], ["Al", 4.32, -10.05, 4.3], ["Al", 4.32, -7.2, -7.11], ["Al", 4.29, -7.17, -4.3], ["Al", 4.28, -7.16, -1.42], ["Al", 4.3, -7.17, 1.46], ["Al", 4.32, -7.18, 4.3], ["Al", 4.32, -4.3, -7.13], ["Al", 4.32, -4.32, -4.27], ["Al", 4.31, -4.31, -1.43], ["Al", 4.31, -4.31, 1.44], ["Al", 7.17, -10.04, -7.15], ["Al", 4.32, -12.9, 1.47], ["Al", 4.31, -1.44, -1.43], ["Al", 4.32, -1.47, 1.4], ["Al", 7.16, -15.77, -4.32], ["Al", 7.16, -12.9, -4.29], ["Al", 7.16, -12.91, -1.4], ["Al", 7.19, -10.07, -4.3], ["Al", 7.2, -10.07, -1.41], ["Al", 7.2, -10.06, 1.47], ["Al", 7.19, -10.05, 4.31], ["Al", 7.18, -7.21, -7.12], ["Al", 7.19, -7.16, -4.3], ["Al", 7.2, -7.16, -1.42], ["Al", 7.19, -7.16, 1.46], ["Al", 7.18, -7.18, 4.3], ["Al", 10.06, -12.9, -4.29], ["Al", 7.16, -4.28, -7.11], ["Al", 7.17, -4.3, -4.28], ["Al", 7.18, -4.31, -1.43], ["Al", 7.18, -4.31, 1.43], ["Al", 7.18, -4.31, 4.3], ["Al", 7.18, -12.92, 1.45], ["Al", 7.18, -1.44, -1.42], ["Al", 7.19, -1.46, 1.42], ["Al", 10.05, -7.19, -7.13], ["Al", 7.21, -10.05, 7.14], ["Al", 10.06, -12.91, -1.39], ["Al", 10.04, -10.04, -4.28], ["Al", 10.04, -10.04, -1.41], ["Al", 10.04, -10.04, 1.45], ["Al", 10.04, -10.05, 4.31], ["Al", 10.04, -7.18, -4.28], ["Al", 10.04, -7.18, -1.42], ["Al", 10.04, -7.18, 1.44], ["Al", 10.05, -7.17, 4.31], ["Al", 12.89, -12.91, -4.27], ["Al", 10.06, -4.3, -7.12], ["Al", 10.04, -4.3, -4.28], ["Al", 10.04, -4.31, -1.42], ["Al", 10.04, -4.31, 1.44], ["Al", 10.04, -4.31, 4.31], ["Al", 10.04, -1.43, -4.28], ["Al", 10.04, -1.44, -1.42], ["Al", 10.04, -1.44, 1.44], ["Al", 12.89, -7.17, -7.14], ["Al", 10.04, 1.43, 1.44], ["Al", 12.9, -12.91, -1.41], ["Al", 12.9, -10.04, -4.27], ["Al", 12.9, -10.04, -1.41], ["Al", 12.89, -10.03, 1.44], ["Al", 12.88, -10.02, 4.32], ["Al", 12.9, -7.18, -4.28], ["Al", 12.9, -7.17, -1.41], ["Al", 12.91, -7.17, 1.45], ["Al", 12.91, -7.17, 4.32], ["Al", 12.91, -7.18, 7.18], ["Al", 12.89, -4.31, -7.15], ["Al", 12.9, -4.31, -4.28], ["Al", 12.9, -4.31, -1.41], ["Al", 12.91, -4.31, 1.45], ["Al", 12.91, -4.31, 4.31], ["Al", 15.77, -10.04, -4.28], ["Al", 12.89, -1.44, -4.29], ["Al", 12.87, -1.46, -1.42], ["Al", 12.88, -1.47, 1.44], ["Al", 12.88, -1.47, 4.31], ["Al", 12.88, 1.47, 1.44], ["Al", 15.72, -4.29, -7.16], ["Al", 15.74, -12.91, -1.43], ["Al", 15.76, -10.03, -1.42], ["Al", 15.76, -10.0, 1.44], ["Al", 1.44, -12.88, 1.47], ["Al", 15.76, -7.19, -4.27], ["Al", 15.77, -7.18, -1.41], ["Al", 1.42, -10.04, -1.42], ["Al", 1.43, -10.04, 1.44], ["Al", 1.43, -10.05, 4.3], ["Al", 15.74, -4.3, -4.25], ["Al", 15.78, -4.31, -1.41], ["Al", 1.42, -7.18, -1.42], ["Al", 1.43, -7.19, 1.44], ["Al", 4.29, -12.91, -7.15], ["Al", 15.74, -1.46, -4.28], ["Al", 1.44, -4.35, -4.28], ["Al", 1.45, -4.34, -1.43], ["Al", 1.46, -4.34, 1.44], ["Al", 1.45, -1.41, -1.43], ["Al", 4.32, -7.18, -10.04], ["Ni", 14.34, -2.87, 5.73], ["Ni", 2.86, -5.74, -11.43], ["Ni", 2.85, -14.34, -5.72], ["Ni", 2.88, -14.36, -2.99], ["Ni", 2.85, -11.49, -5.72], ["Ni", 2.86, -11.5, -2.85], ["Ni", 2.87, -11.49, 0.01], ["Ni", 2.88, -11.47, 2.89], ["Ni", 2.87, -8.6, -8.44], ["Ni", 2.85, -8.62, -5.7], ["Ni", 2.87, -8.61, -2.85], ["Ni", 2.87, -8.61, 0.0], ["Ni", 2.87, -8.61, 2.88], ["Ni", 2.73, -5.74, -8.59], ["Ni", 2.88, -5.73, -5.74], ["Ni", 2.87, -5.76, -2.85], ["Ni", 2.87, -5.75, 0.01], ["Ni", 2.88, -5.75, 2.88], ["Ni", 2.86, -2.85, -5.56], ["Ni", 2.86, -2.87, -2.86], ["Ni", 2.87, -2.89, -0.01], ["Ni", 2.87, 0.0, -0.01], ["Ni", 5.74, -14.33, -5.74], ["Ni", 5.73, -14.37, -2.84], ["Ni", 5.74, -11.48, -5.72], ["Ni", 5.74, -11.46, -2.85], ["Ni", 5.75, -11.46, 0.02], ["Ni", 5.75, -11.49, 2.89], ["Ni", 5.71, -8.61, -8.58], ["Ni", 5.75, -8.63, -5.71], ["Ni", 5.74, -8.62, -3.0], ["Ni", 5.75, -8.62, 0.16], ["Ni", 5.75, -8.62, 2.88], ["Ni", 5.76, -8.62, 5.73], ["Ni", 5.9, -5.73, -8.58], ["Ni", 5.73, -5.74, -5.71], ["Ni", 5.74, -5.76, -2.85], ["Ni", 5.74, -5.75, 0.0], ["Ni", 5.75, -5.73, 2.87], ["Ni", 5.72, -2.85, -5.71], ["Ni", 5.75, -2.87, -2.85], ["Ni", 5.75, -2.88, -0.01], ["Ni", 5.75, -2.89, 2.87], ["Ni", 5.75, 0.01, 0.0], ["Ni", 8.61, -14.2, -2.84], ["Ni", 8.61, -11.48, -5.72], ["Ni", 8.62, -11.49, -2.85], ["Ni", 8.62, -11.49, 0.03], ["Ni", 8.62, -11.49, 2.89], ["Ni", 8.62, -8.62, -5.71], ["Ni", 8.6, -8.63, -2.84], ["Ni", 8.6, -8.61, 0.01], ["Ni", 8.62, -8.61, 2.88], ["Ni", 8.63, -8.61, 5.73], ["Ni", 8.61, -5.88, -8.58], ["Ni", 8.61, -5.73, -5.72], ["Ni", 8.62, -5.73, -2.86], ["Ni", 8.62, -5.74, 0.01], ["Ni", 8.62, -5.74, 2.88], ["Ni", 8.61, -2.87, -5.72], ["Ni", 8.61, -2.87, -2.86], ["Ni", 8.61, -2.88, 0.0], ["Ni", 8.62, -2.88, 2.87], ["Ni", 8.62, -0.01, -0.01], ["Ni", 11.46, -14.36, -2.84], ["Ni", 11.47, -11.47, -5.71], ["Ni", 11.47, -11.48, -2.84], ["Ni", 11.47, -11.48, 0.03], ["Ni", 11.48, -11.48, 2.89], ["Ni", 11.47, -8.61, -5.7], ["Ni", 11.47, -8.61, -2.84], ["Ni", 11.47, -8.6, 0.02], ["Ni", 11.47, -8.6, 2.88], ["Ni", 11.46, -8.6, 5.75], ["Ni", 11.45, -5.73, -8.58], ["Ni", 11.48, -5.75, -5.7], ["Ni", 11.47, -5.74, -2.85], ["Ni", 11.47, -5.74, 0.02], ["Ni", 11.48, -5.74, 2.88], ["Ni", 11.48, -5.74, 5.75], ["Ni", 11.49, -2.87, -5.71], ["Ni", 11.47, -2.88, -2.85], ["Ni", 11.46, -2.89, 0.01], ["Ni", 11.46, -2.89, 2.87], ["Ni", 11.47, 0.0, 0.0], ["Ni", 11.47, -0.01, 2.88], ["Ni", 14.31, -14.34, -2.85], ["Ni", 14.33, -11.48, -2.84], ["Ni", 14.34, -11.48, 0.02], ["Ni", 14.34, -11.47, 2.74], ["Ni", 14.32, -8.62, -5.7], ["Ni", 14.33, -8.61, -2.84], ["Ni", 14.33, -8.59, 0.01], ["Ni", 14.33, -8.61, 2.9], ["Ni", 14.34, -8.61, 5.74], ["Ni", 14.34, -5.74, -5.72], ["Ni", 14.33, -5.75, -2.84], ["Ni", 14.34, -5.74, 0.02], ["Ni", 14.34, -5.74, 2.88], ["Ni", 14.34, -5.74, 5.76], ["Ni", 14.31, -2.87, -5.72], ["Ni", 14.32, -2.87, -2.82], ["Ni", 14.34, -2.88, 0.01], ["Ni", 14.34, -2.87, 2.89], ["Ni", 14.33, 0.0, 0.14], ["Ni", 14.33, -0.01, 2.74]]}, "run_times": ["relaxations with the learned potential PET-MAD, and not DFT, 5 runs (55 to 218 atoms): 25 to 36 s each on 4 vCPUs (AMD EPYC).", "PBEsol test for moments, in VASP, 4 runs (212 to 218 atoms): 1,175 to 2,005 s each on 32 vCPUs (AMD EPYC).", "PBEsol relaxation, in VASP, 4 runs (212 to 218 atoms): 535 to 1,336 s each on 32 vCPUs (AMD EPYC, Intel Xeon).", "r²SCAN single point with optical matrix elements, in VASP, 6 runs (212 to 218 atoms): 1,745 to 5,180 s each on 32 vCPUs (AMD EPYC, Intel Xeon).", "PBEsol single point with optical matrix elements, in VASP, 6 runs (212 to 218 atoms): 1,134 to 4,041 s each on 32 vCPUs (AMD EPYC, Intel Xeon).", "LDA single point with optical matrix elements, in VASP, 6 runs (212 to 218 atoms): 1,317 to 3,003 s each on 32 vCPUs (AMD EPYC)."]}